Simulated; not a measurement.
{"formula": "MgNi2O4", "space_group": "I4_1/a", "property": "magnetic ground state among collinear orders", "method": {"name": "r²SCAN+U (U = 2.4 eV on Ni)", "program": "dft", "known_error": "On oxides and halides with a U in our tests, it told rightly whether a magnet has a net moment or is an antiferromagnet in 158 of 184, missed measured ordered moments by 0.3 μB on average, and gave an order to 10 of 11 that really have none. Its competing phases and elements may have used one too. Put on one zero, their energies agreed within 0.13 meV per atom in nine of ten, but about one magnetic run in fifty ended in another state."}, "notes": ["The moments are spins alone, and a site's is that within a sphere whose radius is about 0.4 of its atom's shortest bond.", "In our tests on oxides, the gap in r²SCAN with a U missed measured ones by 0.5 eV on average, and was about as often too wide as too narrow."], "caution": "Some of these results are doubtful; see the notes after them.", "values": {"magnetic_order": "ferromagnetic", "kind_of_order_is_decided_in_this_method": true, "net_moment_μB_per_formula_unit": 2.0, "magnetisation_T": 0.34, "site_moments_μB": {"Ni": 0.97}, "list_of_orders": [{"order": "parallel spins", "energy_meV_per_magnetic_atom": 0}, {"order": "spins opposed in half of the Ni–Ni pairs at 2.89 Å and half at 2.94 Å", "energy_meV_per_magnetic_atom": 4.2}, {"order": "spins opposed in half of the Ni–Ni pairs at 2.89 Å and all at 2.94 Å", "energy_meV_per_magnetic_atom": 4.9}, {"order": "spins opposed in 1/4 of the Ni–Ni pairs at 2.89 Å and 1/4 at 2.94 Å", "energy_meV_per_magnetic_atom": 5.4}, {"order": "spins opposed in all of the Ni–Ni pairs at 2.89 Å and none at 2.94 Å", "energy_meV_per_magnetic_atom": 7.0}]}, "structure": {"origin_choice": 2, "cell": {"a": 5.871, "c": 8.061}, "sites": [["Mg", "4a", 0, 0.25, 0.125], ["Ni", "8d", 0, 0, 0.5], ["O", "16f", 0.0265, 0.0212, 0.7339]], "relaxed_in": "r²SCAN+U (U = 2.4 eV on Ni)", "starting_structure": "a calculated one from the Materials Project"}, "ground_state": {"method": "r²SCAN+U", "program": "dft", "energy_above_hull_meV_per_atom": 33}, "notes_on_the_results": {"notes": ["By their coarse meshes of k-points, the list's energies can be several meV off.", "Another structure of this formula, one from our own calculations in space group Imma, lies 30 meV per atom below the crystal.", "This is the lowest state found from ten collinear starts. The list's distances and energies, per Ni, are from rougher runs with fewer k-points, on the structure relaxed from parallel spins. With the two compared states relaxed and with the full k-points, the best other state lies 3.9 meV per Ni higher. The list leaves out further states, from +6.2 up.", "The electrons with a U may settle in several states, and this is the lowest that a search found in this cell."]}}